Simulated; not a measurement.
{"material": "amorphous Si₉₃Zr₇ oxynitride with 87% N", "nominal_atomic_percent": {"N": 50.66, "O": 7.57, "Si": 38.85, "Zr": 2.92}, "how_its_cells_were_made": "The learned potential PET-MAD-S 1.6 cooled 6 melts of about 101 atoms (starting temperature 3600 to 4000 K) at 79 to 87 K/ps, with its pressure corrected to DFT's, to 45% of their starting temperature, and then to 300 K in a few ps. VASP, in r²SCAN+rVV10 without spin, then relaxed each glass's atoms and volume at 0 K. Springs kept the hot anions from pairing. So fast a quench leaves more disorder than a real glass has, and the composition may really crystallise or unmix.", "cell": "Number 4 of 6. One cell's values scatter about the glass's.", "atoms_in_the_cell": {"N": 52, "O": 8, "Si": 40, "Zr": 3}, "structure": {"method": "A learned potential's quench, last relaxed in r²SCAN+rVV10 by our DFT code.", "cubic_cell_side_angstrom": 10.596, "positions_angstrom": {"N": [[10.34, 4.58, 6.08], [1.15, 5.11, 8.39], [7.89, 8.39, 8.93], [5.75, 10.12, 0.76], [2.13, 2.93, 1.9], [3.12, 0.1, 1.88], [0.84, 8.89, 1.75], [3.34, 1.92, 4.54], [0.18, 4.27, 0.27], [6.92, 3.19, 3.93], [0.81, 8.92, 6.96], [9.28, 9.61, 5.22], [8.36, 4.68, 1.52], [3.93, 0.47, 9.58], [5.21, 8.31, 9.34], [3.07, 4.68, 3.91], [5.6, 4.8, 1.0], [6.4, 5.56, 8.82], [1.48, 9.93, 9.96], [6.03, 1.16, 5.75], [7.1, 2.4, 1.31], [2.53, 7.71, 8.7], [7.15, 2.84, 7.77], [9.64, 3.19, 8.76], [2.73, 5.57, 6.6], [6.57, 5.99, 3.41], [3.79, 5.84, 9.6], [3.46, 10.01, 5.71], [0.7, 5.39, 2.59], [0.79, 3.04, 4.16], [8.95, 2.0, 5.32], [8.98, 0.47, 7.47], [5.09, 4.38, 5.26], [4.38, 1.93, 7.39], [2.29, 2.35, 9.61], [7.44, 8.43, 2.96], [3.45, 8.46, 0.76], [8.36, 0.94, 9.8], [4.65, 2.58, 2.49], [6.98, 7.05, 0.63], [9.95, 7.07, 4.75], [10.5, 8.02, 9.57], [9.64, 7.05, 1.44], [4.8, 8.86, 3.29], [8.82, 9.4, 0.86], [7.64, 5.21, 6.1], [6.34, 0.09, 8.41], [0.84, 0.67, 5.51], [4.55, 7.13, 5.02], [7.43, 0.36, 3.66], [9.42, 7.16, 7.1], [4.99, 3.13, 9.97]], "O": [[9.26, 2.18, 2.35], [2.16, 8.18, 4.25], [1.82, 2.99, 6.59], [6.76, 8.51, 5.23], [9.14, 5.76, 9.26], [0.31, 1.6, 0.43], [2.04, 0.45, 7.72], [9.03, 4.3, 3.84]], "Si": [[6.68, 4.75, 4.66], [7.09, 4.56, 7.6], [9.88, 3.41, 4.86], [1.35, 2.84, 0.38], [2.6, 6.04, 8.3], [1.18, 8.7, 8.71], [1.83, 10.17, 6.38], [8.12, 7.99, 1.52], [6.87, 5.66, 1.68], [5.29, 10.06, 9.65], [5.57, 3.07, 1.08], [8.64, 1.97, 8.31], [5.15, 4.86, 9.93], [6.05, 1.53, 7.44], [10.35, 4.62, 9.22], [9.29, 5.93, 5.91], [3.96, 2.14, 9.08], [6.61, 7.38, 9.53], [4.3, 3.44, 4.01], [9.71, 0.55, 5.87], [1.65, 4.11, 3.11], [7.99, 10.2, 8.69], [2.24, 0.63, 9.3], [8.11, 3.32, 2.65], [4.3, 0.98, 5.82], [4.49, 9.5, 1.75], [7.29, 1.69, 4.69], [7.8, 9.41, 4.31], [3.82, 5.62, 5.25], [10.25, 8.52, 0.62], [1.32, 4.53, 6.79], [3.2, 1.68, 2.47], [2.12, 9.57, 0.96], [1.68, 2.13, 5.22], [6.02, 7.66, 3.95], [9.24, 7.32, 8.73], [3.7, 8.59, 4.61], [3.76, 7.6, 9.9], [10.07, 8.29, 5.99], [9.99, 5.35, 1.48]], "Zr": [[9.14, 2.52, 0.29], [0.68, 7.35, 3.21], [7.5, 0.27, 1.59]]}}, "density": {"method": "The volume that VASP's r²SCAN+rVV10 gave after the learned potential's quench.", "known_error": "It was 4% from the measured density (root mean square) in 45 oxide glasses and dense films.", "g_per_cm3": 3.15}, "thermal_conductivity": {"method": "Calculated by the harmonic theory of Allen and Feldman, in r²SCAN+rVV10 without spin, by our plane-wave PAW DFT code. That relaxed the cell's atoms again at its volume, to 0.003 eV/Å, and found its force constants by perturbation theory, at 500 eV and Γ. They were interpolated to 4×4×4 wavevectors, with the long-ranged forces of the Born charges. A mode's diffusivity sums its couplings to the others by the heat flux, and we gave that sum's delta function a Gaussian's standard deviation of 1.7 meV, which is four spacings of the lower half of the modes. The modes have Bose–Einstein statistics, and the structure is frozen at every temperature. Anharmonicity, the long free paths of sound waves, any electrons' heat and a film's interfaces are left out.", "known_error": "It usually reads low, and it failed its check on films. For about 55 bulk oxide glasses at room temperature, it gave a median 0.8 of the measured value, and 0.65 to 1.1 for eight in ten. About a quarter of those were measured as diffusivities, which we multiplied by our own heat capacities. For 19 oxide and nitride films the median was 0.8 too, but that range was 0.5 to 1.6, and it predicted the changes between one laboratory's films no better than assuming none. In–Zn and In–Ga–Zn oxides read 0.45 to 0.75, and no oxide of Hf or Zr could be checked. Other temperatures are nearly unchecked, and the cold values can be much lower still, as Si₃N₄'s was at 100 K.", "cautions": ["Some of these results are doubtful; see the notes after them."], "at_300_k_w_per_m_k": 1.27, "along_x_y_and_z_at_300_k_w_per_m_k": [1.32, 1.34, 1.14], "by_temperature_w_per_m_k": {"100 K": 0.45, "150 K": 0.736, "200 K": 0.962, "250 K": 1.13, "300 K": 1.27, "400 K": 1.44, "500 K": 1.55, "600 K": 1.62}, "notes_on_the_results": {"cautions": ["In this cell, halving or doubling the Gaussian changes the value at 100 K by 13%."]}}, "dielectric_response": {"method": "Perturbation theory in r²SCAN+rVV10 by our DFT code, on a shifted 2×2×2 mesh, with the ions' part from the harmonic modes at Γ. One soft mode can dominate that part in a cell.", "known_error": "These weren't themselves checked against measurements. In 356 oxide cells both constants were a median 2% above those of a method in VASP, whose static constant erred by about 25% against measured oxides. That one was 1.6 to 1.8 times too high for five of nine films with much La or Zr, and only 0.4 to 0.6 of the four highest measured constants, those of Nb₂O₅, SrTa₂O₆, LaLuO₃ and a bismuth borate.", "electronic_dielectric_constant": 4.1, "static_dielectric_constant": 8.87, "mean_born_charges_e": {"N": -2.49, "O": -2.08, "Si": 3.32, "Zr": 4.38}}, "run_times": ["r²SCAN+rVV10 relaxation, perturbation theory with a field and Allen–Feldman sums in our DFT code (103 atoms): 416 s on 16 vCPUs (AMD EPYC)."]}